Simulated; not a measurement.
{"formula": "Nb3V2W2", "space_group": "C2/m", "property": "optical response and colour of a metal", "method": {"name": "r²SCAN", "program": "dft", "known_error": "In our tests on 21 metals, its reflectance near 633 nm missed the measured one by 4 percentage points in the median, but by 19 to 28 in copper, TiN and AuAl₂, and in an earlier test by 38 in VN."}, "notes": ["The spectrum is that of independent particles, without local fields or spin–orbit coupling. The free electrons' damping isn't calculated, but taken as 0.1 eV. The transitions between bands are smeared by 0.1 eV, and their lifetimes, which would smooth peaks and dips, are left out.", "A reflectance is a flat surface's at normal incidence, and the colour is that of its mirror reflection in daylight. They and ε are means over polarisations. The film is free-standing and has that mean ε, and the sunlight is AM1.5G. The sphere is far smaller than the wavelength, and a value for a range is a mean over photon energy.", "The lowest plasmon is taken as the first energy at which ε₁ rises through zero with an ε₂ under 2, or under 5 if that zero is sharp. The strongest peak of energy loss can lie far higher. Over 8 eV ε₁ often grazes zero, so the plasmon can be many eV wide, and another zero could have counted. Its energy hasn't been tested against measurement."], "values": {"unscreened_plasma_energy_of_free_electrons_eV": 6.2, "least_unscreened_plasma_energy_over_polarisations_eV": 5.02, "polarisation_of_plasmon_and_onset": "in the direction in which the crystal conducts best", "lowest_plasmon_eV": 22.38, "interband_onset_eV": null, "reflectance_percent": {"450 nm": 56, "550 nm": 57, "633 nm": 60, "650 nm": 60}, "permittivity_at_633_nm": {"ε1": -2.7, "ε2": 26}, "interband_ε2": {"0.5 eV": 119, "0.75 eV": 45, "1 eV": 28, "1.25 eV": 23, "1.5 eV": 24, "2 eV": 25, "3 eV": 20, "5 eV": 19}, "plasmonic_quality_−ε1/ε2_at_633_nm": 0.11, "colour_CIELAB": {"L*": 80, "a*": 1, "b*": 1, "C*": 2}, "sunlight_absorbed_by_an_opaque_piece_percent": 34, "daylight_through_a_10_nm_film_percent": 18, "width_of_hyperbolic_range_eV": 0.0, "absorption_of_a_small_sphere_in_water_um2_per_um3": {"400 to 700 nm": 11, "700 to 1350 nm": 4.5}, "mean_interband_ε2_from_800_to_2500_nm": 39}, "structure": {"cell": {"a": 10.052, "b": 3.163, "c": 7.151, "beta": 98.74}, "sites": [["Nb", "2a", 0, 0, 0], ["Nb", "4i", 0.1377, 0, 0.4273], ["V", "4i", 0.4216, 0, 0.2837], ["W", "4i", 0.2815, 0, 0.8583]], "relaxed_in": "r²SCAN", "starting_structure": "a calculated one from the Alexandria database"}, "ground_state": {"method": "r²SCAN", "program": "dft", "energy_above_hull_meV_per_atom": 79, "magnetic_order": "none"}, "notes_on_the_results": {"notes": ["The free electrons' plasma energy is 6.20 eV (7.3 along b, 6.1 at 19° from c and 5.0 at 28° from a). The plasmon is given for light polarised in the direction in which the crystal conducts best. That polarisation's ε₁ first rises through zero at 3.94 eV, but with an ε₂ of 17 that is too damped to count as a plasmon. The lowest zero that is sharp, or has little loss, is the plasmon at 22.38 eV.", "Up to 8 eV, the mean ε₂ of the transitions between bands has a local peak of 21 at 4.8 eV. For light polarised in the direction in which the crystal conducts best, the ε₂ of the transitions between bands is already over 1 at 0.3 eV, the lowest energy that is looked at, so no onset is given. A clear window, in which it stays under 1 just above the plasmon, is looked for only where the plasmon lies under 5 eV.", "At 633 nm, depending on the polarisation, the reflectance runs from 58 to 61%, a contrast of 2 points by the unrounded values.", "The absorption of a small sphere of it in water has no strong, clear peak between 0.5 and 5 eV, but rises to 26 μm² per μm³ by 5 eV. The sphere's plasmon needs ε₁ near −3.5 and a small ε₂.", "From 3.76 eV to 4.56 eV, ε₁ is negative for one polarisation and positive for another, and that is the widest of several such stretches. But to count as hyperbolic it has to be larger in size than ε₂ in both, and no such range is 0.05 eV wide. Within that stretch it comes nearest at 4.00 eV, where ε is −1.3 + 17i at 27° from a and 1.1 + 17i at 18° from c."]}, "run_times": {"this_property": ["r²SCAN single point with independent-particle optics (7 atoms, 576 k-points, 288-point k-mesh for the optics, 119 bands, k·p interpolation between the k-points): 2.2 min on 4 vCPUs (AMD EPYC)."]}}